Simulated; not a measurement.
{"formula": "Hf6FeSe2", "space_group": "P-62m", "property": "relaxed structure and formation energy", "method": {"name": "r²SCAN", "program": "dft", "known_error": "On magnetic metals in our tests, it missed measured formation enthalpies by 0.08 eV per atom and volumes by 2% on average. Its competing phases and elements may have used any of our builds. Put on one zero, their energies agreed within 0.13 meV per atom in nine of ten, but about one magnetic run in fifty ended in another state."}, "notes": ["A learned potential took the relaxation's first steps, and DFT finished it. No distortion of lower symmetry was looked for, except any that an order of spins or orbitals brings, so the crystal may be unstable against one.", "The values with spin–orbit coupling rest on a further run, with no atom moved and the spins started along c. All the others leave it out.", "The hull is built from a list of measured and predicted phases of these elements, in the same method. Most of those were relaxed by a learned potential and then loosely by DFT, which in a few left the potential's cell as it was.", "In our tests the cohesive energies of 22 transition metals missed by 0.4 eV per atom on average, and a compound carries its elements' errors in proportion.", "The states at the Fermi level are averaged over about 0.1 eV.", "A label such as Hf1 counts that element's sites, in the structure's order.", "Our list of phases has no other structure of this formula, so none was compared.", "r²SCAN can give a metal moments that are too large, or that the real one lacks, and can choose the wrong order."], "caution": "Some of these results are doubtful; see the notes after them.", "structure": {"cell": {"a": 7.493, "c": 3.453}, "sites": [["Hf", "3f", 0.4097, 0, 0], ["Hf", "3g", 0.7528, 0, 0.5], ["Fe", "1a", 0, 0, 0], ["Se", "2d", "1/3", "2/3", 0.5]], "relaxed_in": "r²SCAN", "before_relaxation": {"source": "a calculated one from the Open Quantum Materials Database", "space_group": "P-62m", "cell": {"a": 7.524, "c": 3.449}, "sites": [["Hf", "3f", 0.4086, 0, 0], ["Hf", "3g", 0.754, 0, 0.5], ["Fe", "1a", 0, 0, 0], ["Se", "2d", "1/3", "2/3", 0.5]]}}, "values": {"formation_energy_eV_per_atom": -0.568, "energy_above_hull_meV_per_atom": 96, "cohesive_energy_eV_per_atom": 5.89, "band_gap_eV": 0.0, "states_at_fermi_level_per_eV_per_atom": 0.47, "unenhanced_sommerfeld_coefficient_mJ_per_K2_per_mol_of_atoms": 1.1, "density_g_per_cm3": 12.71, "volume_Å3_per_atom": 18.65, "magnetic_order": "antiferromagnetic", "kind_of_order_is_decided_in_this_method": false, "net_moment_μB_per_formula_unit": 0.0, "formation_energy_with_spin_orbit_eV_per_atom": -0.569, "band_gap_with_spin_orbit_eV": 0.0, "states_at_fermi_level_with_spin_orbit_per_eV_per_atom": 0.47, "dimensions_of_bonding": 3, "is_polar": false, "nearest_neighbours_Å": {"Hf–Fe": 2.53, "Hf–Se": 2.85}, "neighbours": {"Hf1": "4 Se at 2.85 Å, 1 Fe at 3.07 Å and 8 Hf (2 at 3.10, 4 at 3.19 and 2 at 3.45 Å)", "Hf2": "2 Fe at 2.53 Å (86° apart), 2 Se at 2.88 Å and 10 Hf at 3.10 to 3.45 Å", "Fe": "9 Hf (6 at 2.53 and 3 at 3.07 Å)", "Se": "9 Hf (6 at 2.85 and 3 at 2.88 Å)"}, "shortest_distances_of_other_pairs_Å": {"Fe–Fe": 3.45}, "lowest_mixture_of_other_formulas": [{"formula": "Hf2Se", "space_group": "P6_3/mmc", "share_of_atoms": 0.667, "formation_energy_eV_per_atom": -0.932, "structure_is_from": "the Materials Project"}, {"formula": "HfFe2", "space_group": "Fd-3m", "share_of_atoms": 0.167, "formation_energy_eV_per_atom": -0.256, "structure_is_from": "the Materials Project"}, {"formula": "Hf", "share_of_atoms": 0.167}], "energy_above_that_mixture_meV_per_atom": 96}, "notes_on_the_results": {"notes": ["Through its 4 Se, Hf1 shares edges with 8 Hf, and corners with 16 Hf (Hf–Se–Hf 68 to 143°). Through its 2 Se, Hf2 shares edges with 2 Hf, and corners with 12 Hf (Hf–Se–Hf 68 to 143°). That count leaves out Fe.", "The formation energy is relative to hcp Hf, ferromagnetic bcc Fe and trigonal Se.", "The magnetic order is undecided, since the lowest states are too close to rank with confidence."]}, "run_times": {"relaxation_and_ground_state": ["The learned potential PET-OMat, first guess at the structure, which DFT may not use (9 atoms): 9 s on 4 vCPUs (AMD EPYC).", "r²SCAN single point, 13 runs: from 29 s (9 atoms, 250 k-points, light settings) to 3.6 min (18 atoms, 5×5×5 k-mesh, spin-polarised, light settings) on 4 vCPUs (Intel Xeon), summing to 21 min.", "r²SCAN single point, 7 runs (spin-polarised): from 49 s (18 atoms, 180 k-points, light settings) to 3.6 min (36 atoms, 144 k-points, light settings) on 16 vCPUs (Intel Xeon), summing to 12 min.", "r²SCAN relaxation, 10 runs (spin-polarised): from 47 s (9 atoms, 275 k-points, 6 steps) to 11 min (36 atoms, 75 k-points, 8 steps) on 16 vCPUs, summing to 30 min.", "r²SCAN single point (18 atoms, 180 k-points, spin-polarised, light settings): 4.8 min on 16 vCPUs (Intel Xeon).", "r²SCAN single point with band energies (18 atoms, 264 k-points, bands at 147 k-points, spin-polarised): 3.6 min on 16 vCPUs (Intel Xeon).", "r²SCAN single point with density of states (18 atoms, 72 k-points, 576-point k-mesh for the density of states, spin-polarised): 2.6 min on 16 vCPUs (Intel Xeon).", "r²SCAN+SOC single point with density of states (18 atoms, 72 k-points, 576-point k-mesh for the density of states): 4.4 min on 16 vCPUs (Intel Xeon).", "Together these used 17 vCPU-hours."]}}